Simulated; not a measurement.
{"formula": "SrY2O4", "space_group": "Fd-3m", "property": "point defect", "of": {"defect": "interstitial Y"}, "method": {"name": "DD-RSH-CAM supercell at one k-point, with the atoms held where r²SCAN left them after a search in PBEsol, and corrected for its size", "program": "VASP 6.6.1, with our DFT code for the band gap and the permittivities, and pydefect 0.10.1 for the correction"}, "notes": ["Only its likeliest places were calculated, so a lower one may have been missed.", "The remaining notes are on the crystal's structure and ground state.", "The gap in r²SCAN is typically 20 to 30% too narrow, by our tests."], "caution": "Some of these results are doubtful; see the notes after them.", "values": {"stable_charges": null, "transition_levels": null}, "structure": {"origin_choice": 2, "cell": {"a": 9.78}, "sites": [["Sr", "8a", 0.125, 0.125, 0.125], ["Y", "16d", 0.5, 0.5, 0.5], ["O", "32e", 0.2669, 0.2669, 0.2669]], "relaxed_in": "r²SCAN", "starting_structure": "a calculated one from the Open Quantum Materials Database"}, "ground_state": {"method": "r²SCAN", "program": "our DFT code", "energy_above_hull_meV_per_atom": 26, "magnetic_order": "none"}, "notes_on_the_results": {"notes": ["Charges from +3 to −3 were calculated, in a supercell of 56 atoms whose images lie 9.8 Å apart. There, at one mean-value k-point, away from Γ, VASP relaxed 21 defect structures with PBEsol, and then, with r²SCAN, the best at each charge that the defect held. A relaxation stops, often at its first step in the second functional, once it is predicted to gain under 4 meV more in the first or 8 meV in the second, and that gain is counted. One that runs out of steps may have up to 50 meV left. The size correction (after Kumagai and Oba) uses a static permittivity of 13.0.", "VASP then ran DD-RSH-CAM on seven of the defect's structures and on the perfect cell, with the atoms held. Those are the states that were stable in r²SCAN or might become so, and the hybrid hasn't tested any other charge. The valence-band top is the perfect cell's highest level, moved by r²SCAN's step from its k-point to the true top, and the gap of 6.8 eV is DD-RSH-CAM's by our DFT code. DD-RSH-CAM's share of exact exchange falls from 100% at short range to 29% at long range, which is the inverse of the crystal's electronic permittivity, and is half way between at 0.4 Å.", "Its levels in DD-RSH-CAM aren't settled, since at a charge of 0 a carrier has a wide orbital, which in so small a cell gains up to 0.5 eV too much by exchange with itself.", "Counting from the valence-band top, the study from r²SCAN's energies, in HSE06's gap of 5.3 eV, has (+3/+2) at 4.25 eV; (+2/+1) at 4.98 eV; (+1/0) not settled. That puts (+3/+2) 1.03 eV and (+2/+1) 0.29 eV below HSE06's conduction-band bottom.", "These further numbers aren't settled. By DD-RSH-CAM's own states, at +3, +2, +1, 0, −1, −2 and −3, (+3/+2) lies 1.34 eV below the conduction-band bottom, and (+2/0) lies 0.34 eV below the conduction-band bottom. The energy of so spread an electron depends on the cell. At its one k-point, the perfect crystal's lowest empty level lies 0.58 eV above the conduction-band bottom, and the electron gains up to 0.52 eV by exchange with itself.", "The remaining notes are on the crystal's structure and ground state.", "The crystal lies 26 meV per atom above another structure of this formula, a measured one (COD 2002282) in space group Pnma."], "on_the_method": {"known_error": "This sort of defect wasn't checked systematically, but donors' levels deeper than 0.1 eV were 0.4 eV from measured ones on average, and anion vacancies' 0.2 eV."}}, "run_times": {"this_property": ["Our DFT code, r²SCAN DFPT permittivity and Born charges with their ground state (14 atoms, 4×4×4 k-mesh, further k-points of its own for the field's response): 11 s on 16 vCPUs (AMD EPYC).", "Our DFT code, RPA@r²SCAN dielectric matrix at one q-point with its ground state (14 atoms, 4 k-points, 976 empty bands, 150 eV screening cutoff): 15 s on 16 vCPUs (AMD EPYC).", "Our DFT code, DD-RSH-CAM single point (14 atoms, 3×3×3 k-mesh): 16 s on 16 vCPUs (AMD EPYC).", "Our DFT code, DD-RSH-CAM's screened stand-in single point with band energies (14 atoms, 3×3×3 k-mesh, bands at 1 k-point): 20 s on 16 vCPUs (AMD EPYC).", "Our DFT code, r²SCAN single point (14 atoms, 4×4×4 k-mesh): 7 s on 4 vCPUs (AMD EPYC).", "Our DFT code, HSE06 single point with band energies (14 atoms, 3×3×3 k-mesh, bands at 1 k-point): 18 s on 16 vCPUs (AMD EPYC).", "Our DFT code, r²SCAN single point with band energies (14 atoms, 5×5×5 k-mesh, bands at 4 k-points): 9 s on 4 vCPUs (AMD EPYC).", "Our DFT code, r²SCAN DFPT Γ-point phonons, permittivity and Born charges with their ground state (14 atoms, 4×4×4 k-mesh, further k-points of its own for the field's response): 29 s on 16 vCPUs (AMD EPYC).", "pydefect, finite-size charge corrections, 31 runs: 2 to 3 s each on 4 vCPUs, summing to 67 s.", "Its runs, timed or not, include those on the perfect crystal, and the semilocal search for the defect's structures."]}}